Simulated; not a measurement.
{"material": "amorphous Al₀.₇Si₀.₃O₁.₆₅ on GaN", "family": "amorphous insulators on GaN and silicon carbide", "design": {"channel": "GaN", "host": "Al", "guest": "Si", "share": 0.3, "nitrogen": 0}, "what": "one cell of amorphous Al₀.₇Si₀.₃O₁.₆₅", "formula": "Al32O76Si14", "method": "Quenched from the melt with the learned potential PET-MAD, which also gave the vibrations, and relaxed with its cell in r²SCAN (our DFT code). The gap with vibrations is from one snapshot, so its difference from the gap at rest is noisy. A gap is at Γ. It passes over one filled level for every 20 anions, and up to as many empty ones that are spread over fewer than ten atoms. Our DFT code is version 0.2.0, and VASP is version 6.6.1, in our patched build r10. PET-MAD gives forces in two ways, as the gradient of its energy and by a quicker direct prediction, which needn't agree with it. This cell was quenched with the gradient, and the glasses in the method's own check against measurements with the direct forces. The optical permittivity is from r²SCAN in VASP.", "check_against_measurements": {"summary": "Barriers for holes were compared with 18 photoemission values from three groups, mostly of simple oxides on GaN. A change of insulator within one group's values was 0.63 eV off, against 1.03 eV for predicting no change, but among the metal oxides alone it was hardly better than predicting no change. Barriers for electrons failed the same check (1.6 eV off, no better than no change), and oxynitrides, the interface's own dipole and the other properties are unchecked.", "properties": {"barrier for holes": {"bar": "missed, with an error in a change of 0.63 eV, where 0.5 was allowed and predicting no change gives 1.03", "least_change_taken_as_resolved": "0.65 eV"}}, "failed": {"barrier for electrons": "an error in a change of 1.63 eV, against a bar of 0.50 and 1.60 for predicting no change"}}, "known_limit": "Against 12 measured cases on GaN and SiC, ten of this method's conduction edges were within about 0.8 eV, as often high as low. MgO's was about 3 eV too low, and that of an oxide of Al and Ti 1.5 eV too high. So a change in the barrier for electrons between insulators was no better than predicting none.", "caveats": ["By our own rule, a cell is partly crystallised if its cations' strongest Bragg peak is over half a perfect crystal's. Glassy ones have 0.15 to 0.4 of it, and some lie between.", "The hybrid's gaps of these glasses can miss those of real films by about 2 eV either way. Silica's is 9.9 eV against a measured 8.9 (Afanas'ev and Stesmans, 2000), and MgO's barriers on GaN are 2.3 eV for holes and 0.1 for electrons, against a measured 1.2 and 2.8 (Supardan and colleagues, 2019)."], "quench_ps": 13.8, "partly_crystallised": false, "density_g_cm3": 2.421, "optical_permittivity_zz": 2.33, "gap_ev": {"r2scan": 4.046, "hse06": 5.142, "dielectric_dependent_pbe0": 7.705, "dielectric_dependent_pbe0_with_vibrations": 7.585}, "cations": {"Al": {"anions_around": 4.312, "median_bond_angstrom": 1.797}, "Si": {"anions_around": 4.0, "median_bond_angstrom": 1.625}}, "largest_force_left_ev_angstrom": 0.045, "structure_from_learned_potential": {"lattice_angstrom": [[11.915, 0.0, 0.0], [0.0, 11.915, 0.0], [0.0, 0.0, 11.915]], "sites_fractional": [["O", 0.8006, 0.4748, 0.975], ["O", 0.6402, 0.3751, 0.4924], ["O", 0.3005, 0.1374, 0.9431], ["O", 0.2873, 0.0261, 0.7302], ["O", 0.9549, 0.9135, 0.8718], ["O", 0.9373, 0.4753, 0.1678], ["O", 0.3802, 0.3433, 0.8699], ["Si", 0.944, 0.0289, 0.3321], ["O", 0.5716, 0.981, 0.7025], ["O", 0.9669, 0.0509, 0.0464], ["O", 0.8507, 0.4305, 0.5266], ["O", 0.6012, 0.4147, 0.9048], ["O", 0.1281, 0.762, 0.3802], ["O", 0.0419, 0.0832, 0.4062], ["Al", 0.3065, 0.0049, 0.8735], ["O", 0.3783, 0.7657, 0.5705], ["Al", 0.6297, 0.6102, 0.365], ["Al", 0.2447, 0.8157, 0.4817], ["O", 0.0621, 0.849, 0.06], ["Si", 0.958, 0.9206, 0.0164], ["O", 0.0439, 0.7356, 0.7478], ["Si", 0.5214, 0.3855, 0.424], ["Si", 0.367, 0.6991, 0.9079], ["Al", 0.7937, 0.0766, 0.5397], ["Al", 0.2618, 0.2801, 0.9148], ["O", 0.2256, 0.3363, 0.0436], ["Al", 0.1753, 0.0923, 0.4498], ["O", 0.9985, 0.6971, 0.2143], ["O", 0.6469, 0.0612, 0.5012], ["Al", 0.2582, 0.5308, 0.2986], ["Al", 0.884, 0.4164, 0.6805], ["Al", 0.3383, 0.7802, 0.2393], ["O", 0.4515, 0.8291, 0.1637], ["O", 0.344, 0.421, 0.2643], ["Si", 0.0171, 0.561, 0.2312], ["Si", 0.517, 0.7565, 0.5613], ["Al", 0.9287, 0.0165, 0.7632], ["O", 0.5503, 0.4842, 0.3302], ["O", 0.1485, 0.2582, 0.8135], ["O", 0.1909, 0.908, 0.8951], ["Si", 0.5475, 0.9948, 0.5749], ["O", 0.1472, 0.5388, 0.211], ["Al", 0.6516, 0.0252, 0.3516], ["O", 0.6886, 0.1279, 0.2404], ["Si", 0.7175, 0.4686, 0.8674], ["O", 0.7879, 0.3059, 0.3372], ["Al", 0.5384, 0.8761, 0.8042], ["O", 0.2887, 0.7326, 0.0146], ["O", 0.6618, 0.9177, 0.2515], ["O", 0.6208, 0.8766, 0.0562], ["Al", 0.3935, 0.9897, 0.4083], ["Al", 0.5949, 0.802, 0.1864], ["O", 0.558, 0.6578, 0.4828], ["Al", 0.6466, 0.0265, 0.1258], ["Al", 0.8821, 0.5625, 0.4555], ["O", 0.5561, 0.8748, 0.5023], ["O", 0.8114, 0.2632, 0.1133], ["O", 0.4142, 0.4228, 0.4975], ["O", 0.5875, 0.6612, 0.23], ["Al", 0.0995, 0.6395, 0.4686], ["O", 0.2041, 0.9579, 0.5275], ["O", 0.1799, 0.7175, 0.5721], ["Al", 0.7354, 0.9031, 0.9678], ["Al", 0.8725, 0.1536, 0.9993], ["O", 0.3021, 0.7404, 0.7937], ["O", 0.2963, 0.1045, 0.3688], ["O", 0.4254, 0.0386, 0.5409], ["O", 0.5655, 0.7561, 0.6914], ["Al", 0.2088, 0.8538, 0.0396], ["Al", 0.0828, 0.8568, 0.8118], ["O", 0.5081, 0.0493, 0.0845], ["O", 0.3141, 0.5423, 0.6508], ["O", 0.7692, 0.604, 0.3845], ["O", 0.8271, 0.7315, 0.6871], ["O", 0.4802, 0.7789, 0.9207], ["Si", 0.767, 0.3295, 0.4721], ["O", 0.4497, 0.451, 0.0878], ["O", 0.4498, 0.9693, 0.8846], ["Al", 0.336, 0.3565, 0.1313], ["O", 0.1581, 0.1477, 0.5924], ["Si", 0.2941, 0.4635, 0.5465], ["O", 0.3597, 0.6352, 0.2619], ["O", 0.0058, 0.5505, 0.3722], ["Si", 0.1844, 0.0234, 0.6509], ["O", 0.2018, 0.8222, 0.1973], ["O", 0.7773, 0.3886, 0.7707], ["O", 0.0709, 0.9754, 0.71], ["Si", 0.7996, 0.2118, 0.2387], ["O", 0.7432, 0.0546, 0.0095], ["Al", 0.7028, 0.7212, 0.7605], ["O", 0.9963, 0.9141, 0.2773], ["O", 0.9489, 0.5386, 0.7214], ["Al", 0.4633, 0.4452, 0.9282], ["O", 0.9076, 0.1301, 0.2485], ["Al", 0.1352, 0.2821, 0.6654], ["O", 0.9684, 0.6504, 0.5447], ["O", 0.9154, 0.1377, 0.8439], ["O", 0.8454, 0.8536, 0.0453], ["O", 0.4055, 0.574, 0.8982], ["O", 0.3171, 0.9609, 0.0565], ["O", 0.2097, 0.3634, 0.5755], ["O", 0.2237, 0.5391, 0.4449], ["O", 0.9523, 0.2933, 0.9728], ["Al", 0.8812, 0.3948, 0.0589], ["Al", 0.467, 0.5345, 0.2119], ["Al", 0.2912, 0.682, 0.6648], ["Al", 0.9978, 0.2614, 0.8385], ["O", 0.8055, 0.2213, 0.5393], ["Al", 0.4181, 0.1733, 0.3025], ["O", 0.6861, 0.8484, 0.8426], ["O", 0.8265, 0.0132, 0.4051], ["Si", 0.0746, 0.8032, 0.2517], ["O", 0.6959, 0.5941, 0.8206], ["O", 0.3721, 0.21, 0.1682], ["O", 0.3378, 0.8582, 0.3716], ["Si", 0.9451, 0.6676, 0.6854], ["Al", 0.4642, 0.9012, 0.0249], ["O", 0.4987, 0.0472, 0.3243], ["O", 0.5003, 0.269, 0.3655], ["Al", 0.3727, 0.1019, 0.0663], ["O", 0.9903, 0.3115, 0.6947], ["O", 0.8437, 0.0086, 0.6519]]}, "structure_after_r2scan": {"lattice_angstrom": [[11.843, -0.056, 0.012], [-0.056, 11.87, -0.301], [0.012, -0.301, 12.071]], "sites_fractional": [["O", 0.794, 0.4698, 0.9794], ["O", 0.6385, 0.3848, 0.4895], ["O", 0.3022, 0.1337, 0.9446], ["O", 0.2913, 0.0232, 0.724], ["O", 0.9515, 0.9153, 0.8647], ["O", 0.9318, 0.477, 0.169], ["O", 0.3742, 0.3388, 0.8695], ["Si", 0.9457, 0.0348, 0.3336], ["O", 0.5666, 0.9764, 0.7034], ["O", 0.9692, 0.0513, 0.0429], ["O", 0.8513, 0.4343, 0.53], ["O", 0.5957, 0.4165, 0.8984], ["O", 0.1303, 0.7618, 0.3822], ["O", 0.0418, 0.0928, 0.4106], ["Al", 0.3116, 0.0061, 0.8633], ["O", 0.3823, 0.7662, 0.5685], ["Al", 0.6311, 0.6103, 0.3628], ["Al", 0.2516, 0.8173, 0.4817], ["O", 0.0628, 0.8444, 0.0364], ["Si", 0.9585, 0.9198, 0.0079], ["O", 0.0502, 0.7356, 0.7495], ["Si", 0.5203, 0.3907, 0.4199], ["Si", 0.3694, 0.6983, 0.9045], ["Al", 0.7932, 0.0816, 0.5397], ["Al", 0.2586, 0.2744, 0.9177], ["O", 0.2235, 0.3315, 0.047], ["Al", 0.1761, 0.0952, 0.4544], ["O", 0.9945, 0.6999, 0.2171], ["O", 0.6464, 0.0575, 0.5038], ["Al", 0.2552, 0.5325, 0.2984], ["Al", 0.8845, 0.4155, 0.6813], ["Al", 0.3344, 0.7807, 0.2342], ["O", 0.4513, 0.8252, 0.1616], ["O", 0.3434, 0.4238, 0.2629], ["Si", 0.0132, 0.5641, 0.2329], ["Si", 0.5215, 0.7504, 0.5628], ["Al", 0.9267, 0.0138, 0.7588], ["O", 0.55, 0.4836, 0.3255], ["O", 0.1458, 0.2564, 0.8152], ["O", 0.1978, 0.9133, 0.8921], ["Si", 0.5504, 0.9867, 0.5758], ["O", 0.1441, 0.5415, 0.2125], ["Al", 0.6541, 0.0289, 0.3525], ["O", 0.6914, 0.1287, 0.2434], ["Si", 0.7155, 0.4689, 0.8694], ["O", 0.7927, 0.3087, 0.3408], ["Al", 0.5387, 0.8739, 0.8038], ["O", 0.2889, 0.7357, 0.0089], ["O", 0.6629, 0.9181, 0.2522], ["O", 0.6218, 0.875, 0.0585], ["Al", 0.3935, 0.9928, 0.405], ["Al", 0.595, 0.8007, 0.1854], ["O", 0.5573, 0.6471, 0.4836], ["Al", 0.6472, 0.0257, 0.1287], ["Al", 0.8816, 0.5626, 0.4587], ["O", 0.5693, 0.8636, 0.5074], ["O", 0.8139, 0.2612, 0.1179], ["O", 0.4098, 0.4262, 0.4916], ["O", 0.5869, 0.6615, 0.2319], ["Al", 0.0994, 0.6426, 0.4699], ["O", 0.2026, 0.9597, 0.524], ["O", 0.1825, 0.7248, 0.5705], ["Al", 0.7344, 0.9018, 0.9687], ["Al", 0.8734, 0.1515, 0.9992], ["O", 0.3129, 0.7425, 0.791], ["O", 0.2974, 0.1072, 0.3731], ["O", 0.4283, 0.0269, 0.5394], ["O", 0.5668, 0.7482, 0.6925], ["Al", 0.2088, 0.8568, 0.035], ["Al", 0.0847, 0.8614, 0.8138], ["O", 0.509, 0.0492, 0.0873], ["O", 0.307, 0.546, 0.647], ["O", 0.7704, 0.6032, 0.3871], ["O", 0.8286, 0.7265, 0.6914], ["O", 0.4846, 0.7768, 0.9206], ["Si", 0.7645, 0.3339, 0.4734], ["O", 0.4474, 0.4499, 0.0865], ["O", 0.4501, 0.9661, 0.8885], ["Al", 0.3356, 0.3537, 0.1319], ["O", 0.1596, 0.1479, 0.5987], ["Si", 0.2884, 0.4635, 0.5422], ["O", 0.3562, 0.6374, 0.2613], ["O", 0.0028, 0.556, 0.3715], ["Si", 0.1843, 0.0233, 0.6498], ["O", 0.1954, 0.8217, 0.195], ["O", 0.777, 0.3904, 0.7702], ["O", 0.0727, 0.9749, 0.7109], ["Si", 0.8037, 0.2125, 0.2407], ["O", 0.7437, 0.0531, 0.0133], ["Al", 0.7031, 0.7174, 0.7636], ["O", 0.9995, 0.9169, 0.2804], ["O", 0.9529, 0.5381, 0.7235], ["Al", 0.4578, 0.4435, 0.9284], ["O", 0.912, 0.1311, 0.2489], ["Al", 0.1365, 0.2851, 0.67], ["O", 0.9717, 0.6476, 0.5504], ["O", 0.9118, 0.1354, 0.8439], ["O", 0.8465, 0.8523, 0.0385], ["O", 0.4015, 0.5708, 0.8971], ["O", 0.3171, 0.9602, 0.0676], ["O", 0.2055, 0.3617, 0.5734], ["O", 0.2185, 0.5366, 0.4436], ["O", 0.95, 0.2936, 0.9736], ["Al", 0.8757, 0.3931, 0.0608], ["Al", 0.4652, 0.535, 0.2125], ["Al", 0.2921, 0.6875, 0.6613], ["Al", 0.9936, 0.2606, 0.8386], ["O", 0.7968, 0.2275, 0.5406], ["Al", 0.4176, 0.1722, 0.3002], ["O", 0.686, 0.85, 0.8416], ["O", 0.8256, 0.0213, 0.4024], ["Si", 0.0753, 0.8026, 0.2613], ["O", 0.7005, 0.5966, 0.8303], ["O", 0.3697, 0.2094, 0.1701], ["O", 0.339, 0.8582, 0.3689], ["Si", 0.9489, 0.6659, 0.6893], ["Al", 0.4632, 0.8985, 0.0275], ["O", 0.4998, 0.0488, 0.3245], ["O", 0.5017, 0.2703, 0.3623], ["Al", 0.3723, 0.0994, 0.0665], ["O", 0.9896, 0.3105, 0.6985], ["O", 0.8484, 0.0124, 0.6438]]}, "run_times": ["r²SCAN and HSE06 on the channel's crystal in our DFT code (4 atoms): 11 s on 16 vCPUs (Intel Xeon).", "melt and quench of the insulator on the channel with PET-MAD, 10 runs (304 atoms): 1,506 to 1,748 s each on 16 vCPUs (AMD EPYC).", "r²SCAN relaxation of the stack in our DFT code, 10 runs (394 atoms): 277 to 868 s each on 16 vCPUs (AMD EPYC, Intel Xeon).", "melt, quench and vibrations of the glass with PET-MAD, on its energy's gradient, 6 runs (122 atoms): 3,114 to 6,176 s each on 4 vCPUs (AMD EPYC, Intel Xeon).", "r²SCAN relaxation of the glass in our DFT code, 6 runs (122 atoms): 150 to 490 s each on 16 vCPUs (AMD EPYC, Intel Xeon).", "levels of the glass in our DFT code, once with HSE06 and twice with dielectric-dependent PBE0, 6 runs (122 atoms): 171 to 415 s each on 16 vCPUs (AMD EPYC, Intel Xeon)."]}